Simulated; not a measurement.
{"material": "amorphous SiO₂/largely crystalline HfO₂ with an oxide layer of 50% Mg and 50% Zr", "family": "dipole layers between amorphous silica and largely crystalline hafnia", "design": {"dopant": "Zr", "codopant": "Mg", "share": 50}, "added_cations_1e14_per_cm2": {"Mg": 3.63, "Zr": 3.63}, "method": "Learned potentials made this structure. NEP89 quenched the two films, and PET-MAD relaxed them, and then, with every mass set to 25 u, melted the middle of the stack at 5000 K, held it at 3200 K for 4.5 ps, cooled it to 1400 K in 9 ps and then to 100 K, and relaxed it. r²SCAN at 500 eV (PAW, Γ point, dipole correction) then relaxed it for up to 12 steps, towards 0.12 eV/Å. Atoms tagged 0 stayed where the potentials put them, and those tagged 2 moved as one body. The undoped stacks' and crystalline oxides' values were calculated beforehand in the DFT code, with the same PAW files. A threshold shift is the vacuum step of a blank, which is the same stack with a layer of HfO₂, less this stack's.", "check_against_measurements": "This method missed its check: for six elements, differences between mean shifts were 0.32 V off, where 0.25 was allowed and predicting no change gives 0.44. That supports a large change's direction, and not its size. The other quantities are unchecked. No measured shift was compared for Zr.", "limits": "There is no silicon channel, gate metal or fixed charge, and the layer was put at the interface by hand. The potentials have no explicit long-range electrostatics. PET-MAD's energies favour large dipoles more than r²SCAN's do, so it probably exaggerates differences between layers. The slab's free faces can set its gap. The melt's height is fixed by an assumed volume for each oxide, which the added thickness mostly repeats.", "note": "This is one small glass. Its step scatters from glass to glass by 0.6 to 1.2 V, depending on the layer, so only the mean of many is a prediction. A state's shares are as the DFT code divides it among the atoms, and another division would give other shares.", "zero_of_the_shifts": "The blank only adds HfO₂ to HfO₂, which should shift nothing, yet its vacuum step lies 0.26 ± 0.05 V from that of the stack with no layer, for an unknown cause. So the zero of these shifts is unsure by about that much, and those from the blank were mostly more negative than the measured ones. This layer's mean shift is negative from the blank and positive from the stack with no layer, so the calculation doesn't show which way it moves a threshold.", "threshold_shift_of_all_cells_V": {"mean": -0.186, "standard_error": 0.068, "cells": 127, "mean_from_the_stack_with_no_layer": 0.075}, "r2SCAN": {"vacuum_step_hafnia_less_silica_eV": -2.922, "slab_gap_eV": 2.828, "highest_filled_state_shares": {"Si": 0.05, "O": 0.94, "Hf": 0.0, "Mg": 0.01, "Zr": 0.0}, "lowest_empty_state_shares": {"Si": 0.0, "O": 0.39, "Hf": 0.6, "Mg": 0.0, "Zr": 0.0}, "threshold_shift_V": 1.144, "largest_force_left_eV_per_angstrom": 0.553, "dopants": {"Mg": {"effective_coordination_number": 3.97, "oxygen_bond_angstrom": 1.989, "share_of_its_oxygens_on_Si": 0.59, "share_of_its_oxygens_on_Hf": 0.41}, "Zr": {"effective_coordination_number": 5.03, "oxygen_bond_angstrom": 2.062, "share_of_its_oxygens_on_Si": 0.25, "share_of_its_oxygens_on_Hf": 0.7}}, "Si_O_Si_bridges": 42, "oxygens_on_one_Si": 12, "O_O_bonds": 0}, "structure_from_the_learned_potentials": {"cell_angstrom": [10.5, 10.5, 29.0], "elements": "Si O O Si O O O O O O O O O O Si O O O O Si O Si O Si O O O Si O O Si O Si Si O O O O O Si O O Si Si Si Si Si O O O O O O Si Si O O O Si Si Si Si O O O O O O Si Si O O O O O Hf O O Hf Hf O O O Hf Hf O Hf O Hf O O Hf O O O O O O O O O O Hf Hf O Hf O Hf Hf Hf O O Hf O O O O O O O O Hf O O O O O O Hf O O Hf O Hf Hf O Hf O Hf Hf Hf O O O O Mg O O O O O O O Zr O Mg Zr Zr O Mg O Zr Mg O", "tags": "01100000110010110111111101010010011001101110101111100110110000110000011012222112121222122211122222122121112111112111221112112121122211112221212211111111111111111111", "positions_angstrom": [[5.218, 5.362, 8.236], [3.358, 7.164, 10.901], [8.163, 3.648, 9.399], [4.324, 3.213, 6.347], [1.137, 1.319, 6.163], [6.629, 0.207, 6.365], [0.399, 10.289, 8.317], [4.559, 6.758, 7.677], [2.731, 4.772, 9.892], [3.859, 1.907, 12.518], [2.836, 3.386, 5.705], [2.194, 7.564, 6.893], [1.047, 8.272, 10.025], [7.838, 1.337, 8.482], [1.617, 3.627, 9.53], [8.37, 6.037, 10.082], [4.456, 1.588, 6.476], [9.156, 9.111, 10.156], [6.354, 7.06, 11.757], [7.264, 3.118, 12.437], [5.674, 5.515, 9.781], [4.306, 9.919, 9.682], [3.247, 0.358, 10.473], [6.069, 6.493, 16.055], [0.028, 6.51, 5.744], [9.555, 1.62, 10.431], [10.154, 7.907, 7.898], [1.85, 7.682, 11.264], [5.563, 3.87, 5.471], [4.366, 4.037, 7.769], [2.701, 1.439, 11.538], [4.326, 9.26, 6.524], [7.028, 4.199, 6.173], [9.214, 4.842, 9.305], [1.868, 8.811, 12.418], [3.38, 8.829, 8.889], [7.637, 2.713, 6.381], [5.32, 9.292, 10.761], [6.52, 8.045, 16.052], [1.472, 2.885, 6.441], [3.975, 4.947, 12.35], [7.553, 9.31, 12.16], [6.078, 8.669, 12.042], [0.607, 7.782, 6.574], [3.021, 5.585, 11.3], [0.201, 0.11, 6.696], [9.065, 8.886, 11.794], [7.049, 4.718, 11.964], [1.485, 0.915, 12.572], [6.086, 3.244, 13.59], [9.696, 7.565, 12.38], [1.792, 2.91, 8.033], [9.182, 0.542, 6.384], [6.908, 5.843, 10.802], [8.164, 2.089, 9.881], [9.522, 5.233, 7.794], [7.021, 2.16, 11.112], [1.858, 2.53, 10.699], [10.381, 8.952, 9.13], [7.81, 1.194, 6.881], [5.103, 0.162, 6.917], [3.623, 8.076, 7.463], [0.178, 4.347, 9.828], [8.688, 2.85, 13.085], [5.194, 0.178, 8.525], [0.514, 9.245, 5.86], [6.644, 5.122, 7.468], [0.252, 3.848, 5.968], [9.777, 5.136, 6.207], [0.952, 9.937, 13.093], [1.462, 6.146, 11.825], [8.309, 4.967, 5.485], [10.354, 1.671, 19.286], [5.461, 8.38, 21.704], [5.462, 5.661, 21.52], [1.964, 6.915, 23.102], [1.963, 5.662, 21.52], [9.93, 10.129, 12.524], [9.173, 3.242, 18.666], [5.459, 1.66, 23.093], [7.155, 9.804, 19.914], [3.709, 0.367, 23.458], [5.226, 2.879, 16.806], [7.21, 9.497, 21.99], [0.211, 4.252, 22.008], [1.958, 3.135, 21.711], [1.858, 8.612, 19.081], [7.208, 2.807, 23.528], [8.958, 1.66, 23.096], [8.961, 3.138, 21.715], [0.139, 4.394, 14.747], [3.026, 6.908, 15.918], [7.796, 1.602, 18.655], [7.21, 8.061, 23.524], [1.954, 0.411, 21.507], [8.965, 5.666, 21.526], [8.958, 0.413, 21.507], [1.963, 8.382, 21.704], [10.414, 4.295, 17.398], [0.209, 2.806, 23.529], [5.459, 0.409, 21.506], [1.434, 8.34, 17.092], [3.711, 4.25, 22.0], [1.925, 1.52, 19.5], [0.067, 4.41, 19.93], [5.028, 6.348, 19.46], [3.712, 8.063, 23.523], [1.74, 5.256, 19.051], [6.771, 1.788, 16.748], [1.475, 3.648, 16.061], [6.898, 7.08, 19.745], [1.33, 1.692, 16.204], [5.462, 6.913, 23.103], [3.156, 3.575, 15.027], [9.12, 9.478, 17.617], [4.768, 6.296, 15.054], [7.208, 0.365, 23.463], [3.714, 5.618, 23.475], [8.668, 6.258, 17.569], [0.238, 9.534, 19.929], [3.083, 6.982, 19.205], [3.712, 9.498, 21.986], [7.773, 4.419, 19.642], [3.789, 9.375, 19.86], [7.212, 5.618, 23.48], [0.322, 6.974, 18.986], [8.962, 8.384, 21.712], [2.095, 0.026, 18.254], [8.951, 0.037, 19.284], [5.461, 3.134, 21.709], [0.219, 5.619, 23.483], [1.958, 1.66, 23.095], [8.246, 3.223, 16.772], [5.292, 0.088, 19.364], [5.409, 9.596, 15.347], [5.739, 0.087, 17.455], [0.213, 9.5, 21.988], [0.206, 0.365, 23.464], [8.964, 6.917, 23.108], [8.615, 6.258, 19.565], [7.211, 4.252, 22.005], [1.898, 6.833, 14.505], [3.709, 2.807, 23.524], [0.216, 8.063, 23.522], [6.34, 0.91, 15.027], [5.525, 5.266, 13.426], [2.132, 3.214, 18.465], [3.747, 0.516, 15.096], [3.882, 4.645, 19.758], [5.347, 8.937, 13.454], [4.029, 1.661, 19.469], [5.44, 6.083, 17.553], [3.742, 8.796, 16.224], [9.023, 4.942, 15.832], [0.919, 9.778, 14.678], [0.287, 6.405, 13.55], [4.471, 2.291, 14.365], [9.938, 7.786, 16.982], [9.715, 6.859, 15.288], [9.974, 1.701, 12.232], [2.305, 5.399, 17.108], [2.149, 10.374, 16.12], [4.148, 3.277, 18.332], [7.109, 5.487, 15.32]]}, "structure_after_r2SCAN": {"cell_angstrom": [10.5, 10.5, 29.0], "elements": "Si O O Si O O O O O O O O O O Si O O O O Si O Si O Si O O O Si O O Si O Si Si O O O O O Si O O Si Si Si Si Si O O O O O O Si Si O O O Si Si Si Si O O O O O O Si Si O O O O O Hf O O Hf Hf O O O Hf Hf O Hf O Hf O O Hf O O O O O O O O O O Hf Hf O Hf O Hf Hf Hf O O Hf O O O O O O O O Hf O O O O O O Hf O O Hf O Hf Hf O Hf O Hf Hf Hf O O O O Mg O O O O O O O Zr O Mg Zr Zr O Mg O Zr Mg O", "tags": "01100000110010110111111101010010011001101110101111100110110000110000011012222112121222122211122222122121112111112111221112112121122211112221212211111111111111111111", "positions_angstrom": [[5.218, 5.362, 8.236], [3.429, 7.108, 10.841], [8.179, 3.604, 9.39], [4.324, 3.213, 6.347], [1.137, 1.319, 6.163], [6.629, 0.207, 6.365], [0.399, 10.289, 8.317], [4.559, 6.758, 7.677], [2.694, 4.802, 9.743], [3.987, 1.609, 12.418], [2.836, 3.386, 5.705], [2.194, 7.564, 6.893], [1.074, 8.267, 9.947], [7.838, 1.337, 8.482], [1.617, 3.6, 9.514], [8.417, 5.943, 10.124], [4.456, 1.588, 6.476], [9.15, 9.157, 10.138], [6.492, 7.111, 11.487], [7.214, 3.06, 12.381], [5.663, 5.412, 9.778], [4.266, 9.955, 9.649], [3.105, 0.375, 10.306], [6.228, 5.847, 15.842], [0.028, 6.51, 5.744], [9.623, 1.694, 10.553], [10.154, 7.907, 7.898], [1.941, 7.703, 11.133], [5.563, 3.87, 5.471], [4.366, 4.037, 7.769], [2.713, 1.389, 11.494], [4.326, 9.26, 6.524], [7.028, 4.199, 6.173], [9.236, 4.791, 9.287], [1.908, 8.833, 12.271], [3.38, 8.829, 8.889], [7.637, 2.713, 6.381], [5.22, 9.37, 10.796], [6.667, 7.404, 15.837], [1.472, 2.885, 6.441], [3.782, 4.754, 12.218], [7.481, 9.392, 12.121], [6.078, 8.61, 11.924], [0.607, 7.782, 6.574], [2.967, 5.546, 11.17], [0.201, 0.11, 6.696], [9.009, 9.028, 11.776], [6.901, 4.641, 11.947], [1.542, 0.872, 12.587], [6.045, 2.898, 13.483], [9.65, 7.727, 12.399], [1.792, 2.91, 8.033], [9.182, 0.542, 6.384], [6.92, 5.765, 10.746], [8.252, 2.053, 9.876], [9.522, 5.233, 7.794], [7.117, 2.071, 11.112], [1.9, 2.602, 10.785], [10.381, 8.952, 9.13], [7.81, 1.194, 6.881], [5.103, 0.162, 6.917], [3.623, 8.076, 7.463], [0.177, 4.292, 9.84], [8.625, 3.038, 13.178], [5.194, 0.178, 8.525], [0.514, 9.245, 5.86], [6.644, 5.122, 7.468], [0.252, 3.848, 5.968], [9.777, 5.136, 6.207], [0.916, 9.891, 12.982], [1.432, 6.185, 11.641], [8.309, 4.967, 5.485], [10.5, 0.937, 18.944], [5.601, 7.61, 21.372], [5.602, 4.891, 21.188], [2.104, 6.145, 22.77], [2.103, 4.892, 21.188], [9.909, 10.251, 12.473], [9.341, 2.534, 18.271], [5.599, 0.89, 22.761], [7.296, 9.088, 19.584], [3.849, -0.403, 23.126], [5.388, 2.174, 16.543], [7.35, 8.728, 21.658], [0.351, 3.483, 21.675], [2.098, 2.365, 21.379], [1.958, 7.867, 18.784], [7.348, 2.037, 23.195], [9.098, 0.89, 22.764], [9.101, 2.368, 21.383], [0.327, 3.09, 14.322], [3.076, 6.311, 15.705], [7.997, 0.879, 18.3], [7.35, 7.292, 23.192], [2.094, -0.358, 21.174], [9.105, 4.896, 21.194], [9.098, -0.357, 21.175], [2.103, 7.612, 21.371], [10.482, 3.605, 16.962], [0.349, 2.037, 23.197], [5.599, -0.361, 21.174], [1.498, 7.632, 16.817], [3.851, 3.48, 21.668], [2.04, 0.838, 19.167], [0.21, 3.646, 19.587], [5.159, 5.678, 19.191], [3.852, 7.294, 23.19], [1.87, 4.557, 18.733], [6.937, 1.092, 16.47], [1.594, 2.88, 15.828], [7.04, 6.343, 19.515], [1.498, 0.966, 16.199], [5.602, 6.144, 22.77], [3.346, 2.982, 14.927], [9.287, 8.66, 17.319], [4.852, 5.757, 14.913], [7.348, -0.405, 23.131], [3.854, 4.848, 23.143], [8.708, 5.587, 17.277], [0.34, 8.776, 19.623], [3.184, 6.252, 18.883], [3.852, 8.728, 21.654], [7.937, 3.656, 19.293], [3.985, 8.574, 19.542], [7.352, 4.849, 23.148], [0.42, 6.223, 18.683], [9.102, 7.615, 21.38], [2.256, -0.739, 18.046], [9.097, -0.716, 18.93], [5.601, 2.364, 21.376], [0.359, 4.849, 23.151], [2.098, 0.89, 22.762], [8.395, 2.472, 16.358], [5.411, -0.64, 19.064], [5.492, 8.963, 15.242], [5.929, -0.611, 17.177], [0.353, 8.73, 21.656], [0.346, -0.405, 23.131], [9.104, 6.147, 22.776], [8.74, 5.52, 19.234], [7.351, 3.482, 21.673], [1.994, 6.608, 14.264], [3.849, 2.038, 23.192], [0.356, 7.293, 23.19], [6.431, 0.293, 14.753], [5.284, 4.75, 13.318], [2.29, 2.559, 18.173], [3.824, -0.123, 14.956], [4.043, 3.939, 19.463], [5.326, 8.519, 13.335], [4.16, 0.933, 19.162], [5.613, 5.384, 17.327], [3.859, 8.148, 16.17], [9.111, 3.974, 15.113], [0.84, 9.412, 14.511], [0.34, 6.535, 13.281], [4.623, 1.662, 14.287], [10.01, 6.926, 16.633], [9.902, 5.893, 14.916], [10.21, 1.975, 12.365], [2.299, 4.767, 16.782], [2.228, 9.657, 15.915], [4.299, 2.576, 18.051], [7.215, 4.842, 15.078]]}, "run_times": ["melt and quench of 2 cells with the learned potential PET-MAD, 64 runs (164 atoms): 2,145 to 4,724 s each on 4 vCPUs (AMD EPYC, Intel Xeon).", "r²SCAN relaxation, 127 runs (164 atoms): 98 to 1,416 s each on 16 vCPUs (AMD EPYC, Intel Xeon).", "HSE06 single point, 4 runs (164 atoms): 370 to 740 s each on 16 vCPUs (AMD EPYC, Intel Xeon)."]}